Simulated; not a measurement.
{"formula": "AgInS2", "space_group": "I-42d", "property": "surface energy and band edges", "of": {"face": "(1 0 2)", "termination": "AgInS2, with AgInS2 at 2.04 Å beneath it as cut"}, "method": {"name": "r²SCAN on a slab, with HSE06 for the band edges that are marked so", "program": "dft", "known_error": "In our tests on ten faces, ionisation energies were on average 0.4 eV off in HSE06 and 0.8 in r²SCAN, and up to 1.1 and 1.7 too low (MgO), and seven faces' affinities 0.3 and 0.4 eV off on average, and up to 0.9 and 1.2; the surface energy is untested."}, "notes": ["The band edges are the crystal's own, and leave out the face's states in the gap.", "The cut breaks 4.1 Ag–S (2.56 Å) and 4.1 In–S (2.48 Å) bonds per nm², for the two new faces together.", "The slab is bare and stoichiometric. A learned potential (PET-OMat) chose its cut and starting positions, from which r²SCAN relaxed it, with its middle held. A reconstruction may have been missed.", "The remaining notes are on the crystal's structure and ground state.", "r²SCAN puts Cu's and Ag's filled d levels too high, so such a compound's gap is typically 0.6 to 1.1 eV too narrow, and can close."], "structure": {"cell": {"a": 5.898, "c": 11.327}, "sites": [["Ag", "4a", 0, 0, 0], ["In", "4b", 0, 0, 0.5], ["S", "8d", 0.2619, 0.25, 0.125]], "relaxed_in": "r²SCAN", "starting_structure": "a measured one from the Crystallography Open Database", "slab": {"atoms": 72, "thickness_A": 18.4, "surface_cell": {"a": 5.9, "b": 16.35, "gamma": 90.0}}}, "values": {"surface_energy_J_per_m2": 0.49, "ionisation_energy_eV": 5.92, "electron_affinity_eV": 5.1, "ionisation_energy_hse06_eV": 6.38, "electron_affinity_hse06_eV": 4.92, "gap_at_face_eV": 0.64, "filled_surface_states_above_valence_top_eV": 0.18, "tensile_surface_stress_averaged_over_directions_N_per_m": 0.2, "outer_atoms_move_out_from_slab_middle_A": {"S": {"least": -0.06, "greatest": 0.41}, "Ag": {"least": -0.64, "greatest": -0.42}, "In": {"least": -0.75, "greatest": -0.46}}}, "ground_state": {"method": "r²SCAN", "program": "dft", "energy_above_hull_meV_per_atom": 0, "magnetic_order": "none"}, "run_times": {"this_property": ["The learned potential PET-OMat, first guess at the structure, which DFT may not use (8 atoms): 8 s on 4 vCPUs (Intel Xeon).", "The learned potential PET-OMat, screening and relaxations of candidate slabs, 3 runs (at most 128 atoms): from 27 s (1 face) to 6.4 min (13 faces) on 16 vCPUs, summing to 7.7 min.", "r²SCAN single point, 6 runs (cell with vacuum): from 18 s (24 atoms, 20 k-points) to 3.4 min (72 atoms, 10 k-points) on 16 vCPUs, summing to 7.2 min.", "r²SCAN single point, 7 runs: from 22 s (8 atoms, 144 k-points) to 4.2 min (48 atoms, 3 k-points, cell with vacuum) on 4 vCPUs, summing to 8.7 min.", "r²SCAN relaxation in a fixed cell, 6 runs (cell with vacuum): from 57 s (24 atoms, 16 k-points, 3 steps) to 9.3 min (72 atoms, 8 k-points, 5 steps) on 16 vCPUs (AMD EPYC), summing to 21 min.", "r²SCAN single point with band energies, 3 runs (cell with vacuum): from 87 s (32 atoms, 20 k-points, bands at 29 k-points) to 7.4 min (72 atoms, 10 k-points, bands at 18 k-points) on 16 vCPUs (AMD EPYC), summing to 11 min.", "r²SCAN single point with band energies, 2 runs (8 atoms, bands at 1 k-point): 23 s (75 k-points) and 28 s (5×5×5 k-mesh) on 4 vCPUs (Intel Xeon).", "HSE06 single point, 4 runs: from 20 s (8 atoms, 75 k-points) to 23 min (48 atoms, 3 k-points, cell with vacuum) on 16 vCPUs (AMD EPYC), summing to 32 min.", "Together these used 22 vCPU-hours.", "These runs were for 3 cuts of its faces together."]}}